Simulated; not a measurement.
{"formula": "Na7PaO6", "space_group": "R3", "property": "relaxed structure and formation energy", "method": {"name": "r²SCAN", "program": "dft", "known_error": "On compounds of Pa to Cm in our tests, with or without rVV10, it missed over 50 measured formation enthalpies by 0.07 to 0.08 eV per atom and 147 volumes by 2.2% on average. Its competing phases and elements may have used any of our builds. Put on one zero, their energies agreed within 0.13 meV per atom in nine of ten, but about one magnetic run in fifty ended in another state."}, "notes": ["A learned potential took the relaxation's first steps, and DFT finished it. No distortion of lower symmetry was looked for, except any that an order of spins or orbitals brings, so the crystal may be unstable against one.", "The values with spin–orbit coupling rest on a further run, with no atom moved. All the others leave it out. With Pa to Cm we haven't tested the coupling's effect on the formation energy against measurement, and it can differ much between functionals and between programs.", "The hull is built from a list of measured and predicted phases of these elements, in the same method. Most of those were relaxed by a learned potential and then loosely by DFT, which in a few left the potential's cell as it was.", "In our tests the cohesive energies of Th to Cm missed by up to 1 eV per atom.", "A label such as Na1 counts that element's sites, in the structure's order.", "The formation energy is relative to bcc Na, tetragonal Pa and O₂ molecules.", "Our list of phases has no other structure of this formula, so none was compared.", "Few compounds of Pa have been made, so a missing competing phase is likelier than usual.", "Protactinium has no stable isotope, so this crystal is radioactive.", "Where empty 5f levels set the gap, that in r²SCAN can be far narrower than a hybrid functional's, and we haven't tested it against measurement.", "With spin–orbit coupling a gap in r²SCAN is usually too narrow, so it needn't be nearer the real one than the gap without."], "structure": {"cell": {"a": 6.553, "c": 16.127}, "sites": [["Na", "3a", 0, 0, 0], ["Na", "9b", 0.0084, 0.3999, 0.4569], ["Na", "9b", 0.0209, 0.7451, 0.5707], ["Pa", "3a", 0, 0, 0.3471], ["O", "9b", 0.0644, 0.6721, 0.0925], ["O", "9b", 0.0704, 0.3643, 0.9365]], "relaxed_in": "r²SCAN", "before_relaxation": {"source": "a calculated one from the Alexandria database", "space_group": "R3", "cell": {"a": 6.627, "c": 16.341}, "sites": [["Na", "3a", 0, 0, 0], ["Na", "9b", 0.0074, 0.4002, 0.4581], ["Na", "9b", 0.0202, 0.7451, 0.572], ["Pa", "3a", 0, 0, 0.3488], ["O", "9b", 0.0652, 0.6704, 0.0935], ["O", "9b", 0.0722, 0.3663, 0.9385]]}}, "values": {"formation_energy_eV_per_atom": -2.12, "energy_above_hull_meV_per_atom": 62, "cohesive_energy_eV_per_atom": 4.33, "band_gap_eV": 3.39, "gap_is_direct": false, "least_direct_gap_eV": 3.66, "density_g_per_cm3": 4.05, "volume_Å3_per_atom": 14.28, "magnetic_order": "none", "formation_energy_with_spin_orbit_eV_per_atom": -2.128, "band_gap_with_spin_orbit_eV": 3.19, "least_direct_gap_with_spin_orbit_eV": 3.41, "dimensions_of_bonding": 3, "is_polar": true, "nearest_neighbours_Å": {"Pa–O": 2.19, "Na–O": 2.24}, "neighbours": {"Na1": "6 O (3 at 2.42 and 3 at 2.82 Å) and 6 Na (3 at 2.81 and 3 at 2.86 Å)", "Na2": "5 O (4 at 2.24 to 2.37 and 1 at 3.12 Å) and 4 Na at 2.82 to 3.05 Å", "Na3": "5 O (4 at 2.32 to 2.35 and 1 at 3.15 Å), 6 Na at 2.81 to 3.05 Å and 1 Pa at 3.09 Å", "Pa": "6 O (3 at 2.19 and 3 at 2.24 Å) [PaO₆ octahedron, angles 85 to 94°]", "O1": "1 Pa at 2.19 Å and 6 Na (4 at 2.24 to 2.35 and 2 at 2.82 to 3.15 Å)", "O2": "1 Pa at 2.24 Å and 6 Na (5 at 2.32 to 2.42 and 1 at 3.12 Å)"}, "lowest_mixture_of_other_formulas": [{"formula": "Na5PaO5", "space_group": "C2/m", "share_of_atoms": 0.786, "formation_energy_eV_per_atom": -2.406, "structure_is_from": "Alexandria"}, {"formula": "Na2O", "space_group": "Fm-3m", "share_of_atoms": 0.214, "formation_energy_eV_per_atom": -1.356, "structure_is_from": "the Materials Project"}], "energy_above_that_mixture_meV_per_atom": 62}, "notes_on_the_results": {"notes": ["Through its 6 O, Na1 shares faces with 6 Na, edges with 3 Pa, and corners with 12 Na (Na–O–Na 110 to 148°). Through their 5 O, Na2 and Na3 each share faces with 1 Na and 1 Pa, edges with 6 Na, and corners with 10 Na (Na–O–Na 81 to 164°) and 2 Pa. Through its 6 O, Pa shares faces with 6 Na, edges with 3 Na, and corners with 12 Na.", "No moments survive from a start with parallel spins.", "The band gap is indirect, from the zone-boundary point k = (0.5, 0, 0.5) to Γ. The least direct gap lies at Γ. Here k is in the reciprocal axes of the conventional cell."]}, "run_times": {"relaxation_and_ground_state": ["The learned potential PET-MAD, first guess at the structure, which DFT may not use (14 atoms): 11 s on 4 vCPUs (AMD EPYC).", "r²SCAN single point, 3 runs (14 atoms): from 7 s (3×3×3 k-mesh) to 14 s (6×6×6 k-mesh) on 4 vCPUs (Intel Xeon), summing to 32 s.", "r²SCAN relaxation (14 atoms, 4×4×4 k-mesh, 5 steps): 18 s on 4 vCPUs (Intel Xeon).", "r²SCAN single point with band energies (14 atoms, 4×4×4 k-mesh, bands at 68 k-points): 8 s on 16 vCPUs (Intel Xeon).", "r²SCAN single point with band energies (14 atoms, 4×4×4 k-mesh, bands at 25 k-points): 17 s on 4 vCPUs (Intel Xeon).", "r²SCAN+SOC single point with band energies, 2 runs (14 atoms, 3×3×3 k-mesh): 8 s (with a search for the band edges over many further k-points) and 12 s (bands at 10 k-points) on 16 vCPUs (Intel Xeon).", "Together these used 13 vCPU-minutes."]}}